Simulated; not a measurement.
{"formula": "WC", "space_group": "P-6m2", "property": "the elastic constants, and the bulk, shear and Young's moduli", "method": {"name": "small strains, starting from the crystal as relaxed in r²SCAN", "program": "our DFT code", "run_in": "r²SCAN", "as_run": ["Our DFT code strained the relaxed crystal, in r²SCAN."], "in_general": "The cell is strained slightly along each independent direction, its atoms are relaxed, and the elastic constants are read from the stresses, in the ground state's own method and magnetic order. The moduli are Hill's means for a dense polycrystal at 0 K. They say how a perfect crystal gives at first, and nothing of when it yields or breaks. Our DFT code, VASP or ABINIT gives the forces and stresses, and our own scripts fit the constants to them. Outside our DFT code they also relax the atoms, and they correct VASP's stress for its cutoff."}, "notes": ["Our DFT code strained the relaxed crystal, in r²SCAN."], "structure": {"cell": {"a": 2.912, "c": 2.836}, "sites": [["W", "1a", 0, 0, 0], ["C", "1d", "1/3", "2/3", 0.5]], "relaxed_in": "r²SCAN", "starting_structure": "a measured one from the Crystallography Open Database"}, "values": {"bulk_modulus_in_GPa": 405, "shear_modulus_in_GPa": 297, "Young's_modulus_in_GPa": 715}, "notes_on_the_results": {"notes": ["Elastic constants in GPa (atoms relaxed under strains of about 2%, x along a and y in the plane of a and b): C₁₁ = 737, C₁₂ = 242, C₁₃ = 175, C₃₃ = 998, C₄₄ = 315.", "A polycrystal, by Hill's mean: bulk modulus 405 GPa, shear modulus 297 GPa, Young's modulus 715 GPa, Poisson's ratio 0.21."]}, "run_times": {"this_calculation": ["Our DFT code, r²SCAN relaxation in a fixed cell for the elastic constants, 4 runs (2 atoms, 22,736 k-points): from 30 s (1 step) to 2.7 min (4 steps) on 16 vCPUs (Intel Xeon), summing to 5.9 min."]}}